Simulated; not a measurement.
{"formula": "Co24Al5", "space_group": "I-43m", "property": "relaxed structure and formation energy", "method": {"name": "r²SCAN", "program": "dft", "known_error": "On magnetic metals in our tests, it missed measured formation enthalpies by 0.08 eV per atom and volumes by 2% on average. Its competing phases and elements may have used any of our builds. Put on one zero, their energies agreed within 0.13 meV per atom in nine of ten, but about one magnetic run in fifty ended in another state."}, "notes": ["A learned potential took the relaxation's first steps, and DFT finished it. No distortion of lower symmetry was looked for, except any that an order of spins or orbitals brings, so the crystal may be unstable against one.", "The hull is built from a list of measured and predicted phases of these elements, in the same method. Most of those were relaxed by a learned potential and then loosely by DFT, which in a few left the potential's cell as it was.", "In our tests the cohesive energies of 22 transition metals missed by 0.4 eV per atom on average, and a compound carries its elements' errors in proportion.", "The states at the Fermi level are averaged over about 0.1 eV.", "A label such as Co1 counts that element's sites, in the structure's order.", "The formation energy is relative to ferromagnetic fcc Co (lower in r²SCAN than its usual form) and fcc Al.", "Our list of phases has no other structure of this formula, so none was compared.", "r²SCAN puts the magnetic metals Cr, Fe and Co too low in energy beside many of their compounds, so one that has been made can seem unstable, most of all where that element is among its competing phases. In our tests, the formation energies of CoSb, Co₂P, Zr₂Co, HfCo₂, FeGe, FeSi and Cr₃Si lay about 0.1 to 0.2 eV per atom above measured ones, but those of Pt's alloys with Cr or Fe (CrPt₃, FePt, FePt₃ and Fe₃Pt) lay about as far below.", "r²SCAN can give a metal moments that are too large, or that the real one lacks, and can choose the wrong order."], "structure": {"cell": {"a": 8.689}, "sites": [["Co", "24g", 0.0919, 0.0919, 0.2827], ["Co", "24g", 0.1408, 0.1408, 0.5362], ["Al", "2a", 0, 0, 0], ["Al", "8c", 0.3148, 0.3148, 0.3148]], "relaxed_in": "r²SCAN", "before_relaxation": {"source": "a calculated one from the Alexandria database", "space_group": "I-43m", "cell": {"a": 8.716}, "sites": [["Co", "24g", 0.0908, 0.0908, 0.2827], ["Co", "24g", 0.1428, 0.1428, 0.536], ["Al", "2a", 0, 0, 0], ["Al", "8c", 0.3141, 0.3141, 0.3141]]}}, "values": {"formation_energy_eV_per_atom": -0.095, "energy_above_hull_meV_per_atom": 90, "cohesive_energy_eV_per_atom": 4.63, "band_gap_eV": 0.0, "states_at_fermi_level_per_eV_per_atom": 0.82, "unenhanced_sommerfeld_coefficient_mJ_per_K2_per_mol_of_atoms": 1.94, "density_g_per_cm3": 7.84, "volume_Å3_per_atom": 11.31, "magnetic_order": "ferromagnetic", "kind_of_order_is_decided_in_this_method": true, "net_moment_μB_per_formula_unit": 41.16, "dimensions_of_bonding": 3, "is_polar": false, "nearest_neighbours_Å": {"Co–Co": 2.26, "Co–Al": 2.48}, "neighbours": {"Co1": "8 Co at 2.26 to 2.60 Å and 4 Al (2 at 2.68, 1 at 2.70 and 1 at 2.75 Å) [distorted icosahedron]", "Co2": "11 Co at 2.28 to 2.61 Å and 2 Al at 2.48 and 2.88 Å", "Al1": "12 Co at 2.70 Å and 4 Al at 2.79 Å", "Al2": "15 Co at 2.48 to 2.88 Å and 1 Al at 2.79 Å"}, "lowest_mixture_of_other_formulas": [{"formula": "Co", "share_of_atoms": 0.655}, {"formula": "CoAl", "space_group": "Pm-3m", "share_of_atoms": 0.345, "formation_energy_eV_per_atom": -0.537, "structure_is_from": "the Materials Project"}], "energy_above_that_mixture_meV_per_atom": 90}, "run_times": {"relaxation_and_ground_state": ["The learned potential PET-OMat, first guess at the structure, which DFT may not use (29 atoms): 12 s on 4 vCPUs (AMD EPYC).", "r²SCAN single point, 2 runs (29 atoms, spin-polarised): 19 s (3×3×3 k-mesh) and 1.8 min (7×7×7 k-mesh) on 4 vCPUs (AMD EPYC).", "r²SCAN relaxation (29 atoms, 5×5×5 k-mesh, spin-polarised, 5 steps): 3.6 min on 4 vCPUs (Intel Xeon Platinum 8488C).", "r²SCAN single point, 10 runs: from 36 s (29 atoms, 6×6×6 k-mesh, light settings) to 4.5 min (29 atoms, 256 k-points, spin-polarised) on 4 vCPUs, summing to 27 min.", "r²SCAN single point (29 atoms, 6×6×6 k-mesh, spin-polarised, light settings): 9 s on one H100 GPU.", "r²SCAN single point, with its SCF unconverged (29 atoms, 6×6×6 k-mesh, spin-polarised, light settings): 41 min on 4 vCPUs (Intel Xeon 6975P-C).", "r²SCAN single point (29 atoms, 6×6×6 k-mesh, spin-polarised, light settings): 5.2 min on 32 vCPUs (AMD EPYC).", "r²SCAN relaxation (29 atoms, 5×5×5 k-mesh, spin-polarised, 6 steps): 77 s on 16 vCPUs (AMD EPYC).", "r²SCAN relaxation (29 atoms, 5×5×5 k-mesh, spin-polarised, 9 steps): 11 min on 4 vCPUs (Intel Xeon 6975P-C).", "r²SCAN single point with band energies (29 atoms, 7×7×7 k-mesh, bands at 47 k-points, spin-polarised): 5 s on one H100 GPU.", "Together these used 8.8 vCPU-hours and 14 s of an H100."]}}